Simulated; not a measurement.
{"fragment": "SiH3CH3", "formula": "SiCH6", "covered_by": "Si*, 18 in the cell, or 16.1 a nm²", "face": "CoSi₂(111)", "about": "Part of a network of reactions for the thermal atomic layer deposition of CoSi2 on itself. The slab was cut from the crystal at rev-vdW-DF2's lattice (a = 5.349 Å), and is 10.7 Å thick, with its lowest 50% of atoms held and Si outermost. In rev-vdW-DF2 it had the lowest surface energy of 18 endings of 9 low-index faces that aren't polar, each in its smallest cell, at chemical potentials midway between those of the film's equilibria with its two neighbouring solids. In rev-vdW-DF2's tests of this slab with Cl, CO and an adatom, a finer k-mesh than the energies' moved an energy of adsorption by up to 0.02 eV (1.6%), a wider cell (where the site was the same) by 0.01 eV (1.2%), and more held layers by 0.09 eV (7.5%), where the percentages are of those energies' mean size.", "method": "Plane-wave PAW DFT in our DFT code. rev-vdW-DF2 made the structures and vibrations, from starts that learned potentials proposed, and r²SCAN+rVV10, optB88-vdW and RPBE are single points on those structures. optB88-vdW is close kin to rev-vdW-DF2, so their agreement shows little. RPBE has no dispersion, so it binds large fragments too weakly, to the slab and to each other. A star marks what is adsorbed. Energies are electronic, with no zero-point energy unless they say so. PET-MAD ran with D3 dispersion. The slab is Co36Si72, with its lowest 54 atoms held, in a cell of 1.12 nm² by 32.5 Å, with a dipole correction. Its k-mesh is 2×2 shifted for structures and 3×3 shifted for energies, which are extrapolated from a Gaussian smearing of 0.2 eV. Each energy had a search for lower electronic states. rev-vdW-DF2's also tested for a magnet, and the other methods have spin only where it found one. In a bond or a structure the slab's atoms are marked (s) and the layer's (l), and z is from the slab's highest atom under the layer alone. Atoms count as bonded within 1.22 times the sum of their covalent radii plus 0.1 Å, and hollows of different stacking aren't told apart. Wavenumbers are with the slab held still, so by the reduced mass the stretch of a bond to one of its atoms is too low, by up to about half where that atom is much the lighter. The layer is held still too, so the stretch of a heavy atom's bond to one of its light atoms can be several times too low. The layer serves as the surface. Its atoms stay near their places in the lowest arrangement found in which all touch the slab, and none of the slab's moves by over about 1.8 Å. Each energy is taken against that layer alone. Whatever the equation names is added to the whole layer. Whether such a layer would form, or last at a process's temperature, isn't tested here.", "the_layer_alone_in_rev-vdW-DF2": {"copies_by_their_bonds": {"Si to 1 Si": 9, "Si to 1 Co and 3 Si": 9}, "contacts_of_bonding_length_between_copies": {"Si–Si": 27}}, "known_errors": ["Against 9 binding energies of H, O and small molecules on Ru, Rh and Ir, derived from measurements, the mean absolute error was 0.33 eV (29% of the mean size) in rev-vdW-DF2, 0.49 (43%) in r²SCAN+rVV10, 0.33 (29%) in optB88-vdW and 0.29 (25%) in RPBE. In rev-vdW-DF2, all of them were too strong. RPBE's error is mostly that of NH₃ and two alkanes, which it binds too weakly or not at all. In rev-vdW-DF2, 7 differences between them of over 0.2 eV (0.61 on average) were 25% off, and 100% had the right sign. So rev-vdW-DF2 missed our pass mark (0.2 eV and 25%, with differences under 50% off and 85% right in sign). Trends between faces are barely tested. No measured case had a halogen, a precursor or a large ligand, or was on Mo or a compound.", "That check is of clean faces. Among spectators only two values were checked, water's binding among O on Ru and CO's barrier to burning among O on Rh (with 0.44 of a layer, against the measured 0.5), and the mean absolute error was 0.18 eV (20% of the mean size) in rev-vdW-DF2, 0.33 (37%) in r²SCAN+rVV10, 0.18 (21%) in optB88-vdW and 0.27 (30%) in RPBE. These are too few for a pass.", "A lower arrangement may exist. A fragment that is no step's reactant has seldom had such a start.", "Of 161 random states and tops on covered faces, a search twice as long from another seed found one lower by over 0.1 eV for 29 (18%), by 1.12 eV at most, and only a higher one for 25. It found one for 1 of the 2 that had none.", "In 14 random cases with no spin in the narrower cells, VASP's r²SCAN+rVV10 gave the saddles' heights over their two ends within 0.008 eV of this program's on average (1.0% of their mean size), and 0.04 eV at worst."], "search": "The learned potential PET-MAD relaxed 40 starts, and then 16 changes to the lowest. The starts brought the free molecule down onto the layer, so a lower form may lie behind a barrier. Another learned potential relaxed the lowest again, with more starts. DFT relaxed 5 of the proposed structures.", "reaction": "SiH3CH3(g) → SiH3CH3*", "its_energy_eV": {"covered": {"rev-vdW-DF2": -0.26, "r²SCAN+rVV10": -0.26, "optB88-vdW": -0.32, "RPBE": 0.15, "range": "0.47 eV, 190% of their mean size (0.06 eV without RPBE)", "signs": "differ, but only by RPBE's"}, "clean": {"rev-vdW-DF2": -0.28, "r²SCAN+rVV10": -0.28, "optB88-vdW": -0.35, "RPBE": 0.14}}, "rise_from_the_clean_face_eV": {"rev-vdW-DF2": 0.02, "r²SCAN+rVV10": 0.02, "optB88-vdW": 0.03, "RPBE": 0.01, "range": "0.02 eV, of values near zero (0.01 eV without RPBE)", "signs": "too near zero to tell"}, "in_rev-vdW-DF2": {"bonded": "no bond to the slab", "bonded_on_the_clean_face": "no bond to the slab", "bonds_to_the_slab_Å": "none, and the nearest contact is 3.28 Å", "own_bonds_Å": {"C1–H2": 1.1, "C1–H3": 1.1, "C1–H4": 1.1, "C1–Si5": 1.88, "Si5–H6": 1.49, "Si5–H7": 1.5, "Si5–H8": 1.5}, "bader_charge_e": -0.03, "bader_charges_e": {"C1": -0.72, "H2": 0.02, "H3": 0.0, "H4": 0.02, "Si5": 2.66, "H6": -0.66, "H7": -0.67, "H8": -0.67}, "work_function_eV": {"the_layer_alone": 5.13, "with_it": 5.02}, "wavenumbers_cm-1": "26 32 55 57 70 94 201 500 505 682 849 852 901 918 924 1241 1403 1406 2128 2131 2153 2937 3009 3023", "structure_Å": "C1 0.00 0.00 6.12; H2 0.89 0.39 6.64; H3 0.00 0.41 5.09; H4 -0.89 0.39 6.63; Si5 0.00 -1.88 6.10; H6 -0.01 -2.42 7.49; H7 -1.21 -2.40 5.38; H8 1.21 -2.40 5.39"}, "run_times": ["a search for a fragment's layers with the learned potential PET-MAD (134 atoms): 4,875 s on 16 vCPUs (AMD EPYC).", "anneals by molecular dynamics, and relaxations with a learned potential, and not DFT (126 atoms): 145 s on one shared H100.", "relaxations with a learned potential, and not DFT, 2 runs (126 to 134 atoms): 2 to 12 s each on one shared H100.", "rev-vdW-DF2 relaxation of a slab in our DFT code, 7 runs (126 to 134 atoms): 55 to 602 s each on 16 vCPUs (AMD EPYC, Intel Xeon).", "rev-vdW-DF2 single point on a slab in our DFT code, with a search for lower electronic states, 4 runs (126 to 134 atoms): 41 to 550 s each on 16 vCPUs (AMD EPYC, Intel Xeon).", "a search for a fragment's poses with the learned potential PET-MAD (134 atoms): 593 s on 16 vCPUs (Intel Xeon).", "r²SCAN+rVV10 single point on a slab in our DFT code, with a search for lower electronic states, 2 runs (126 to 134 atoms): 190 to 258 s each on 16 vCPUs (AMD EPYC).", "optB88-vdW single point on a slab in our DFT code, with a search for lower electronic states, 2 runs (126 to 134 atoms): 83 to 98 s each on 16 vCPUs (AMD EPYC).", "RPBE single point on a slab in our DFT code, with a search for lower electronic states, 2 runs (126 to 134 atoms): 68 to 108 s each on 16 vCPUs (AMD EPYC, Intel Xeon).", "rev-vdW-DF2 force constants of an adsorbate by finite differences in our DFT code, 2 runs (134 atoms): 572 to 933 s each on 16 vCPUs (Intel Xeon)."]}